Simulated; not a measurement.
{"material": "amorphous Hf₀.₇Si₀.₃O₂ on Ge", "family": "amorphous insulators on silicon, germanium and other cubic channels", "design": {"channel": "Ge", "host": "Hf", "guest": "Si", "share": 0.3, "nitrogen": 0}, "what": "one cell of amorphous Hf₀.₇Si₀.₃O₂", "formula": "Hf24O68Si10", "method": "Quenched from the melt with the learned potential PET-MAD, which also gave the vibrations, and relaxed with its cell in r²SCAN (our DFT code). The gap with vibrations is from one snapshot, so its difference from the gap at rest is noisy. A gap is at Γ. It passes over one filled level for every 20 anions, and up to as many empty ones that are spread over fewer than ten atoms. The optical permittivity is from r²SCAN in VASP.", "check_against_measurements": {"summary": "This method failed its check, against internal photoemission from one group on 12 channels and photoemission from seven groups on silicon. Between channels, a change in the insulator's conduction edge over the channel's valence edge was 0.68 eV off (root mean square), where 0.5 was allowed and predicting no change gives 0.70. A change of insulator was 0.69 eV off for electrons, against 0.64, and 0.87 for holes, against 0.92. Without silica, both were about twice as far off as predicting no change. Against internal photoemission, the conduction edges of insulators other than silica lay 0.5 eV too low on silicon, on average, and 0.5 eV too high on germanium. Barriers for holes were 0.7 eV too high on average, and Al₂O₃'s and HfO₂'s on silicon 0.9 to 2.3 eV too high. Nine of the alloy channels weren't compared, SiGe among them. The channel's gap, which the barrier for electrons subtracts, is unchecked, as are the density, the permittivity and the bonds.", "properties": {}}, "caveats": ["By our own rule, a cell is partly crystallised if its cations' strongest Bragg peak is over half a perfect crystal's. Glassy ones have 0.15 to 0.4 of it, and some lie between.", "The hybrid's gaps of these glasses can miss those of real films by about 2 eV either way. Silica's is 9.9 eV against a measured 8.9 (Afanas'ev and Stesmans, 2000)."], "quench_ps": 14.1, "partly_crystallised": false, "density_g_cm3": 6.604, "optical_permittivity_zz": 3.335, "gap_ev": {"r2scan": 4.815, "hse06": 5.92, "dielectric_dependent_pbe0": 7.165, "dielectric_dependent_pbe0_with_vibrations": 7.332}, "cations": {"Hf": {"anions_around": 6.292, "median_bond_angstrom": 2.111}, "Si": {"anions_around": 4.1, "median_bond_angstrom": 1.637}}, "largest_force_left_ev_angstrom": 0.042, "structure_from_learned_potential": {"lattice_angstrom": [[11.352, 0.0, 0.0], [0.0, 11.352, 0.0], [0.0, 0.0, 11.352]], "sites_fractional": [["O", 0.9806, 0.854, 0.0654], ["O", 0.5821, 0.674, 0.306], ["O", 0.6904, 0.0861, 0.0151], ["O", 0.7162, 0.6487, 0.7675], ["Hf", 0.9339, 0.2905, 0.5798], ["Si", 0.7814, 0.4754, 0.4977], ["O", 0.2414, 0.0527, 0.2573], ["Hf", 0.3232, 0.414, 0.1834], ["O", 0.6304, 0.0374, 0.2546], ["O", 0.3781, 0.6668, 0.5049], ["Hf", 0.8986, 0.8788, 0.2229], ["O", 0.521, 0.08, 0.827], ["Si", 0.2279, 0.1697, 0.182], ["O", 0.3258, 0.4524, 0.6361], ["O", 0.1352, 0.1574, 0.0756], ["Hf", 0.2273, 0.6326, 0.3989], ["Hf", 0.7823, 0.356, 0.1854], ["Hf", 0.2494, 0.8941, 0.8578], ["O", 0.8401, 0.2636, 0.0503], ["Hf", 0.5622, 0.9782, 0.956], ["O", 0.6969, 0.9147, 0.4115], ["Si", 0.072, 0.357, 0.3263], ["O", 0.4735, 0.8974, 0.4319], ["Hf", 0.0162, 0.5759, 0.1928], ["O", 0.9218, 0.7059, 0.2521], ["O", 0.9035, 0.0891, 0.8993], ["O", 0.451, 0.0039, 0.6232], ["O", 0.0535, 0.9149, 0.3137], ["O", 0.4009, 0.8645, 0.9495], ["O", 0.1853, 0.5366, 0.7932], ["O", 0.1187, 0.4902, 0.3542], ["O", 0.0301, 0.2756, 0.4342], ["O", 0.8988, 0.0493, 0.1174], ["Hf", 0.5674, 0.8596, 0.2832], ["O", 0.7423, 0.9932, 0.6799], ["O", 0.5283, 0.4178, 0.8394], ["O", 0.3814, 0.4547, 0.0214], ["O", 0.7332, 0.8251, 0.1989], ["O", 0.5131, 0.5813, 0.6578], ["O", 0.2947, 0.049, 0.7867], ["Si", 0.4827, 0.5137, 0.9334], ["Hf", 0.6957, 0.6618, 0.1186], ["Hf", 0.2254, 0.5791, 0.9686], ["Hf", 0.3247, 0.894, 0.5346], ["O", 0.9753, 0.8967, 0.5933], ["O", 0.0398, 0.6091, 0.0207], ["O", 0.1864, 0.2896, 0.2649], ["Si", 0.7436, 0.7584, 0.8569], ["O", 0.3697, 0.5224, 0.3234], ["Hf", 0.9046, 0.9863, 0.7297], ["Si", 0.4127, 0.7925, 0.0755], ["O", 0.0673, 0.9344, 0.8487], ["O", 0.9533, 0.1203, 0.6071], ["O", 0.1809, 0.4779, 0.1184], ["O", 0.3905, 0.602, 0.8592], ["O", 0.4941, 0.2317, 0.3359], ["O", 0.7981, 0.704, 0.9785], ["O", 0.9662, 0.3915, 0.237], ["Hf", 0.5077, 0.5767, 0.4317], ["Hf", 0.5345, 0.1745, 0.1748], ["O", 0.5805, 0.5764, 0.0139], ["O", 0.8588, 0.8363, 0.8198], ["O", 0.1964, 0.0087, 0.5206], ["Hf", 0.995, 0.7466, 0.9135], ["O", 0.5322, 0.4102, 0.5025], ["O", 0.0164, 0.3652, 0.7031], ["O", 0.6153, 0.326, 0.1403], ["O", 0.163, 0.6218, 0.569], ["Hf", 0.4733, 0.3877, 0.6747], ["Si", 0.8255, 0.1272, 0.0178], ["O", 0.6693, 0.116, 0.4841], ["O", 0.1732, 0.7358, 0.8928], ["O", 0.3865, 0.8508, 0.2071], ["O", 0.3, 0.8091, 0.6957], ["O", 0.7584, 0.3459, 0.5679], ["O", 0.8039, 0.5268, 0.1479], ["Si", 0.4178, 0.0941, 0.732], ["O", 0.3298, 0.6794, 0.0723], ["O", 0.7524, 0.2117, 0.3091], ["Hf", 0.2075, 0.8758, 0.2289], ["O", 0.2446, 0.8112, 0.3997], ["Si", 0.7328, 0.0599, 0.3598], ["O", 0.3525, 0.2387, 0.1453], ["O", 0.6973, 0.5859, 0.5375], ["O", 0.5551, 0.7962, 0.0943], ["O", 0.4267, 0.2231, 0.6754], ["O", 0.4673, 0.0449, 0.0835], ["Hf", 0.6299, 0.28, 0.4257], ["Hf", 0.6167, 0.9503, 0.5661], ["Si", 0.6357, 0.654, 0.6528], ["Hf", 0.0477, 0.5362, 0.6775], ["O", 0.9187, 0.4921, 0.5279], ["Hf", 0.3187, 0.6202, 0.6887], ["O", 0.873, 0.0244, 0.357], ["O", 0.6061, 0.7824, 0.609], ["O", 0.1972, 0.9244, 0.0481], ["O", 0.6334, 0.8411, 0.8699], ["O", 0.9628, 0.6377, 0.7783], ["Hf", 0.0285, 0.0032, 0.4749], ["O", 0.1546, 0.6898, 0.2426], ["Hf", 0.0463, 0.018, 0.0112], ["O", 0.7292, 0.4371, 0.3686]]}, "structure_after_r2scan": {"lattice_angstrom": [[11.369, -0.054, -0.121], [-0.054, 11.36, 0.053], [-0.121, 0.053, 11.006]], "sites_fractional": [["O", 0.0332, 0.8584, 0.0796], ["O", 0.6137, 0.6719, 0.3114], ["O", 0.709, 0.102, 0.9471], ["O", 0.7211, 0.6545, 0.7924], ["Hf", 0.9247, 0.2811, 0.5864], ["Si", 0.7801, 0.4736, 0.5139], ["O", 0.2051, 0.0474, 0.2304], ["Hf", 0.3222, 0.4041, 0.2339], ["O", 0.6033, 0.0551, 0.2535], ["O", 0.3538, 0.668, 0.5355], ["Hf", 0.8908, 0.887, 0.2052], ["O", 0.5334, 0.0448, 0.7388], ["Si", 0.2135, 0.1707, 0.1587], ["O", 0.3198, 0.4621, 0.6659], ["O", 0.1276, 0.1742, 0.042], ["Hf", 0.2118, 0.6061, 0.4252], ["Hf", 0.7869, 0.3427, 0.1873], ["Hf", 0.2619, 0.9097, 0.8387], ["O", 0.86, 0.2572, 0.0534], ["Hf", 0.5748, 0.9985, 0.9081], ["O", 0.6773, 0.9288, 0.4135], ["Si", 0.0822, 0.342, 0.3416], ["O", 0.4749, 0.8121, 0.4218], ["Hf", 0.9804, 0.5726, 0.1907], ["O", 0.8762, 0.71, 0.229], ["O", 0.9283, 0.1061, 0.8723], ["O", 0.4315, 0.0081, 0.5484], ["O", 0.042, 0.8982, 0.3085], ["O", 0.4173, 0.8717, 0.9354], ["O", 0.1829, 0.5163, 0.8373], ["O", 0.1866, 0.4284, 0.3947], ["O", 0.0268, 0.2564, 0.4421], ["O", 0.896, 0.0324, 0.0815], ["Hf", 0.5624, 0.8632, 0.2732], ["O", 0.7475, 0.9875, 0.6888], ["O", 0.5068, 0.4098, 0.8634], ["O", 0.3932, 0.4708, 0.0728], ["O", 0.7171, 0.8544, 0.1804], ["O", 0.5159, 0.5892, 0.6827], ["O", 0.3054, 0.0614, 0.7495], ["Si", 0.4882, 0.5102, 0.9648], ["Hf", 0.7024, 0.6652, 0.1429], ["Hf", 0.2366, 0.5784, 0.0036], ["Hf", 0.3232, 0.8606, 0.5101], ["O", 0.9673, 0.8866, 0.5782], ["O", 0.06, 0.626, 0.0368], ["O", 0.1733, 0.2688, 0.258], ["Si", 0.7598, 0.7614, 0.8812], ["O", 0.3758, 0.5483, 0.3357], ["Hf", 0.9149, 0.9785, 0.7196], ["Si", 0.4066, 0.8153, 0.0726], ["O", 0.0763, 0.9323, 0.8277], ["O", 0.9499, 0.1097, 0.5979], ["O", 0.1879, 0.4841, 0.1522], ["O", 0.3943, 0.6074, 0.8978], ["O", 0.4805, 0.2949, 0.3137], ["O", 0.8223, 0.71, 0.0022], ["O", 0.9747, 0.3971, 0.2605], ["Hf", 0.5039, 0.618, 0.442], ["Hf", 0.5188, 0.1883, 0.1576], ["O", 0.605, 0.5648, 0.0242], ["O", 0.8728, 0.8355, 0.8298], ["O", 0.1903, 0.975, 0.5019], ["Hf", 0.0178, 0.7447, 0.9071], ["O", 0.5298, 0.439, 0.5097], ["O", 0.015, 0.3387, 0.7183], ["O", 0.6304, 0.3099, 0.1157], ["O", 0.1511, 0.6127, 0.6012], ["Hf", 0.4702, 0.4015, 0.6847], ["Si", 0.8399, 0.1335, 0.9868], ["O", 0.6524, 0.1247, 0.4883], ["O", 0.1933, 0.734, 0.8625], ["O", 0.3926, 0.9049, 0.1897], ["O", 0.3198, 0.8172, 0.6908], ["O", 0.7483, 0.3446, 0.5848], ["O", 0.8063, 0.513, 0.1525], ["Si", 0.415, 0.0959, 0.6666], ["O", 0.287, 0.7345, 0.0939], ["O", 0.7418, 0.2184, 0.3205], ["Hf", 0.1953, 0.8742, 0.2041], ["O", 0.244, 0.7816, 0.3592], ["Si", 0.7163, 0.0701, 0.3598], ["O", 0.3411, 0.2343, 0.1382], ["O", 0.7086, 0.5885, 0.5607], ["O", 0.5297, 0.7593, 0.1143], ["O", 0.4457, 0.2311, 0.6321], ["O", 0.4835, 0.0855, 0.0212], ["Hf", 0.6124, 0.2975, 0.4369], ["Hf", 0.6154, 0.9557, 0.5806], ["Si", 0.6415, 0.6565, 0.6725], ["Hf", 0.0532, 0.5104, 0.7104], ["O", 0.9208, 0.4761, 0.5421], ["Hf", 0.3073, 0.6316, 0.7241], ["O", 0.8549, 0.0243, 0.3386], ["O", 0.6114, 0.7847, 0.6215], ["O", 0.2202, 0.9536, 0.0124], ["O", 0.6529, 0.8448, 0.9069], ["O", 0.963, 0.6207, 0.7969], ["Hf", 0.0246, 0.9967, 0.4609], ["O", 0.0707, 0.6291, 0.3274], ["Hf", 0.0575, 0.023, 0.989], ["O", 0.7302, 0.4357, 0.3787]]}, "run_times": ["r²SCAN and HSE06 on the channel's crystal in our DFT code (8 atoms): 44 s on 16 vCPUs (Intel Xeon).", "melt, quench and vibrations of the glass with PET-MAD, 6 runs (102 atoms): 1,969 to 2,621 s each on 4 vCPUs (AMD EPYC).", "r²SCAN relaxation of the glass in our DFT code, 6 runs (102 atoms): 174 to 953 s each on 16 vCPUs (AMD EPYC, Intel Xeon).", "levels of the glass in our DFT code, once with HSE06 and twice with dielectric-dependent PBE0, 6 runs (102 atoms): 341 to 704 s each on 16 vCPUs (AMD EPYC, Intel Xeon).", "melt and quench of the insulator on the channel with PET-MAD, 10 runs (233 atoms): 659 to 1,211 s each on 16 vCPUs (AMD EPYC, Intel Xeon).", "r²SCAN relaxation of the stack in our DFT code, 10 runs (233 atoms): 395 to 790 s each on 16 vCPUs (Intel Xeon)."]}